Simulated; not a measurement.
{"series": "Knocking atoms off bare amorphous HfO₂, then modified (O replaced by 2 F: 9 in the cell, or 7.5 per nm²), along the normal", "what_changes": "the kicked atoms", "about": "These values are gathered from the members' own records, and the series may have further members that aren't given here. A pair of members is compared in the methods that have both. The methods disagree on it if two put it in opposite orders, each by more than any stated margin, and it's otherwise too close to tell if one is within that margin. Signs are counted likewise. A percentage is null where the mean size is within the margin. Agreement between methods doesn't show that they're right.", "quantities": [{"quantity": "the least kick that takes it off, in eV", "methods_and_checks": ["Molecular dynamics in r²SCAN in VASP, on few k-points, with each threshold found to within 3%. Where surfaces are compared, each has one site, chosen for its few bonds to the host, and beside a foreign atom if any is. It needn't be the easiest site. A group's atoms all get the same velocity, and the threshold for a recoil of just one of them could be quite different. A sample was searched again in other functionals. Three thresholds in r²SCAN were checked against electron-beam damage. A threshold's largest part is the energy to free an atom, which was checked by 24 elements' cohesive energies, without zero-point or spin–orbit terms. In r²SCAN those are a mean of 0.36 eV (6%) off, and the differences between elements 0.51 eV (25%), of which 94% have the right sign. The three thresholds meet the marks that were set beforehand, and those differences miss theirs, of 20%. Neither check has a surface of this sort, so it's unchecked."], "members": [{"member": "HfF from atom 61, with 6 bonds to F", "note": "HfF₄ leaves. Its own record lists doubts.", "r²SCAN": 8.58}, {"member": "HfF from atom 74, with 6 bonds to F and O", "note": "HfF₅ leaves. Its own record lists doubts.", "r²SCAN": 14.8}, {"member": "HfF₅ from atom 61, with 6 bonds to F and Hf", "note": "HfF₄ leaves. Its own record lists doubts.", "r²SCAN": 8.93}]}, {"quantity": "the frozen removal energy, in eV", "methods_and_checks": ["In VASP, on few k-points. The energy to take the kicked atoms far away with every atom frozen, theirs and the slab's, as single points on the r²SCAN structure. The slab and the free atoms are each neutral, and each the lowest that a few starting spins led to. The other methods start from r²SCAN's electronic states, and only rVV10 has long-range dispersion. Nothing relaxes, so it's more than a desorption energy. It can't be measured."], "members": [{"member": "HfF from atom 61, with 6 bonds to F", "note": "Its own record lists doubts.", "r²SCAN": 22.72, "r²SCAN+rVV10": 23.01, "PBEsol": 21.75, "RPBE": 19.75, "HSE06": 23.46}, {"member": "HfF from atom 74, with 6 bonds to F and O", "note": "Its own record lists doubts.", "r²SCAN": 21.86, "r²SCAN+rVV10": 22.18, "PBEsol": 21.07, "RPBE": 19.02, "HSE06": 22.39}, {"member": "HfF₅ from atom 61, with 6 bonds to F and Hf", "note": "Its own record lists doubts.", "r²SCAN": 14.51, "r²SCAN+rVV10": 15.03, "PBEsol": 13.52, "RPBE": 11.25, "HSE06": 14.47}], "agreement": {"margin": 0.1, "all methods": {"on_each_member's_sign": {"agree": 3, "disagree": 0}, "on_each_pair's_order": {"agree": 3, "disagree": 0}}, "r²SCAN+rVV10 against r²SCAN": {"on_each_member's_sign": {"agree": 3, "disagree": 0}, "on_each_pair's_order": {"agree": 3, "disagree": 0}, "mean_difference": 0.377, "mean_absolute_difference_as_percent_of_the_mean_size": 1.9, "mean_absolute_difference_in_changes_between_members_as_percent_of_their_mean_size": 2.8}, "PBEsol against r²SCAN": {"on_each_member's_sign": {"agree": 3, "disagree": 0}, "on_each_pair's_order": {"agree": 3, "disagree": 0}, "mean_difference": -0.917, "mean_absolute_difference_as_percent_of_the_mean_size": 4.7, "mean_absolute_difference_in_changes_between_members_as_percent_of_their_mean_size": 2.4}, "RPBE against r²SCAN": {"on_each_member's_sign": {"agree": 3, "disagree": 0}, "on_each_pair's_order": {"agree": 3, "disagree": 0}, "mean_difference": -3.02, "mean_absolute_difference_as_percent_of_the_mean_size": 15.3, "mean_absolute_difference_in_changes_between_members_as_percent_of_their_mean_size": 5.1}, "HSE06 against r²SCAN": {"on_each_member's_sign": {"agree": 3, "disagree": 0}, "on_each_pair's_order": {"agree": 3, "disagree": 0}, "mean_difference": 0.41, "mean_absolute_difference_as_percent_of_the_mean_size": 2.2, "mean_absolute_difference_in_changes_between_members_as_percent_of_their_mean_size": 9.5}}}]}